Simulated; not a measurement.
{"formula": "YCuS2", "space_group": "Pnma", "property": "Bader charges", "method": {"name": "r²SCAN, with Bader's analysis of the density", "program": "our DFT code", "known_error": "In our tests on over 100 crystals, our DFT code's and VASP's mean charges of an element differed by 0.01 e in the median, and by about 0.3 e at most, in perchlorates, where our DFT code's match a calculation with all the electrons."}, "notes": ["A Bader charge is not an oxidation state: in a salt it's usually smaller, and in an alloy it also counts how the atoms share the space.", "Our own script averages the atoms' charges, and gives any maximum of the density on a bond between two like atoms of a non-metal or metalloid to those atoms.", "The remaining notes are on the crystal's structure and ground state.", "r²SCAN puts Cu's and Ag's filled d levels too high, so such a compound's gap is typically 0.6 to 1.1 eV too narrow, and can close."], "values": {"mean_charges_e": {"Y": 2.02, "Cu": 0.49, "S": -1.25}, "mean_basin_volumes_Å3": {"Y": 14.4, "Cu": 13.4, "S": 27.5}}, "structure": {"cell": {"a": 13.449, "b": 3.947, "c": 6.245}, "sites": [["Y", "4c", 0.1344, 0.25, 0.0023], ["Cu", "4c", 0.4564, 0.25, 0.1214], ["S", "4c", 0.2978, 0.25, 0.2562], ["S", "4c", 0.4612, 0.25, 0.7461]], "relaxed_in": "r²SCAN", "starting_structure": "a measured one from the Crystallography Open Database"}, "ground_state": {"method": "r²SCAN", "program": "our DFT code", "energy_above_hull_meV_per_atom": 0, "magnetic_order": "none"}, "run_times": {"this_property": ["Our DFT code, r²SCAN single point with Bader charges (16 atoms, 112 k-points): 16 s on 4 vCPUs (AMD EPYC)."]}}